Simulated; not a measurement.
{"formula": "Ba2W3O10", "space_group": "C2/m", "property": "electronic permittivity and Born charges", "method": {"name": "HSE06 perturbation theory, with the ions held, on the structure from r²SCAN+U (U = 3 eV on W), in its magnetic order and averaged over that order's domains", "program": "dft", "known_error": "In our tests of HSE06 on 15 magnetic insulators, beside four in which it gave no value or didn't finish, the electronic permittivity was typically 6% from the measured one, and no crystal's mean error was much over 10%, except in two compounds of Eu, whose values were 20 and 51% too high, but no tested crystal had a moment on a 4d or 5d metal."}, "notes": ["The indices and the reflectance, at normal incidence, hold well below the gap and above the vibrations, and the polarisability is by Clausius and Mossotti's relation. A single permittivity is a mean over directions, and the single index and the reflectance follow from the mean electronic permittivity. The principal indices are listed lowest first, and the birefringence is their spread.", "Tensors have x along a and y in the plane of a and b, and a Born tensor is that of the atom at its site's listed position, with a row for each direction of the field. An element's sites are numbered in the structure's order.", "The structure's stability wasn't tested in HSE06.", "The values leave out spin–orbit coupling.", "The remaining notes are on the crystal's structure and ground state.", "The gap in r²SCAN+U may be too narrow, but a U on Mo or W can also open a gap in a crystal that is really a metal.", "The magnetic orders were compared without spin–orbit coupling, which is strong on W, and can change which is lowest.", "r²SCAN+U can choose the wrong magnetic order, or give one to a crystal that really has none.", "A U can give moments to a compound with one d electron that really has none, as it does the metal SrVO₃, and VO₂, whose ions really pair."], "caution": "Some of these results are doubtful; see the notes after them.", "structure": {"cell": {"a": 18.548, "b": 6.134, "c": 7.816, "beta": 113.06}, "sites": [["Ba", "4i", 0.1084, 0, 0.7188], ["Ba", "4i", 0.2092, 0, 0.3151], ["W", "4g", 0, 0.247, 0], ["W", "4i", 0.3153, 0, 0.9794], ["W", "4i", 0.4187, 0, 0.5289], ["O", "4e", 0.25, 0.25, 0], ["O", "4h", 0, 0.2979, 0.5], ["O", "4i", 0.0227, 0, 0.1751], ["O", "4i", 0.2703, 0, 0.7314], ["O", "4i", 0.3684, 0, 0.2528], ["O", "4i", 0.473, 0, 0.7996], ["O", "8j", 0.1039, 0.2701, 0.0191], ["O", "8j", 0.143, 0.2722, 0.4763]], "relaxed_in": "r²SCAN+U (U = 3 eV on W)", "starting_structure": "a calculated one from the Alexandria database"}, "values": {"electronic_permittivity": 6.09, "refractive_index": 2.47, "principal_refractive_indices": [2.164, 2.542, 2.671], "birefringence": 0.507, "reflectance_below_the_gap": 0.179, "electronic_polarisability_Å3_per_formula_unit": 30.7, "electronic_permittivity_tensor": [[7.13, 0, 0], [0, 6.46, 0], [0, 0, 4.68]], "born_charges_e": [{"site": "Ba1", "mean": 2.88, "tensor": [[2.58, 0, -0.03], [0, 3.41, 0], [0.07, 0, 2.66]]}, {"site": "Ba2", "mean": 3.15, "tensor": [[3.5, 0, 0.22], [0, 2.93, 0], [-0.04, 0, 3.02]]}, {"site": "W1", "mean": 6.27, "tensor": [[7.76, 0, -0.01], [0, 7.21, 0], [-0.21, 0, 3.84]]}, {"site": "W2", "mean": 6.7, "tensor": [[7.06, 0, 0.25], [0, 5.75, 0], [0.46, 0, 7.3]]}, {"site": "W3", "mean": 7.0, "tensor": [[6.5, 0, -0.15], [0, 5.26, 0], [0.35, 0, 9.24]]}, {"site": "O1", "mean": -2.95, "tensor": [[-3.58, 2.52, 0.15], [2.18, -3.86, -0.22], [-0.28, 0.28, -1.42]]}, {"site": "O2", "mean": -2.59, "tensor": [[-3.56, 0, 0.16], [0, -2.4, 0], [-0.11, 0, -1.8]]}, {"site": "O3", "mean": -2.79, "tensor": [[-1.53, 0, 0.19], [0, -5.19, 0], [0.13, 0, -1.64]]}, {"site": "O4", "mean": -2.3, "tensor": [[-1.73, 0, -0.31], [0, -1.54, 0], [-0.25, 0, -3.64]]}, {"site": "O5", "mean": -3.14, "tensor": [[-1.62, 0, -0.46], [0, -1.4, 0], [-0.41, 0, -6.41]]}, {"site": "O6", "mean": -2.46, "tensor": [[-0.97, 0, 0.33], [0, -1.59, 0], [-0.1, 0, -4.83]]}, {"site": "O7", "mean": -2.62, "tensor": [[-4.91, -0.17, -0.16], [-0.78, -1.62, -0.04], [0.09, 0.09, -1.32]]}, {"site": "O8", "mean": -2.27, "tensor": [[-2.3, 1.28, -0.01], [1.23, -2.67, 0.07], [0.1, 0.04, -1.84]]}]}, "ground_state": {"method": "r²SCAN+U", "program": "dft", "energy_above_hull_meV_per_atom": 41, "magnetic_order": "antiferromagnetic"}, "notes_on_the_results": {"notes": ["Where the gap without exact exchange is narrow or closed, as it is here, HSE06's electronic permittivity can be far off.", "The remaining notes are on the crystal's structure and ground state.", "A U works against bonds between atoms of Mo or W, and favours moments in their place. In this crystal, atoms of Mo or W have moments, and their polyhedra share edges or faces. Not all such neighbours really bond. But if these do, their moments, their couplings and the gap may be false, and a form with shorter bonds may be more stable. An oxide may also seem much more stable than it is: of 36 with such moments, the U lowered the energy above the hull in 28, and by over 100 meV per atom in 11."]}, "run_times": {"this_property": ["HSE06 single point (30 atoms, 36 k-points, spin-polarised): 57 min on 16 vCPUs (AMD EPYC).", "HSE06 DFPT permittivity and Born charges with their ground state (30 atoms, 36 k-points, further k-points of its own for the field's response, spin-polarised): 1.9 h on 32 vCPUs (AMD EPYC).", "Together these used 76 vCPU-hours."]}}